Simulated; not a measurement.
{"formula": "TlSe", "space_group": "I4/mcm", "property": "relaxed structure and ground state", "method": {"name": "SCAN", "program": "VASP 6.6.1", "in_general": "The crystal is relaxed with density functional theory in VASP, a plane-wave PAW code, using SCAN, a meta-GGA functional, with spin. DFT starts from a learned potential's guess (PET-MAD or PET-OMat) where that lies near the starting structure, and from the starting structure too where the guess goes far. A few collinear magnetic orders are tried wherever a moment survives, and the relaxation keeps the starting symmetry unless such an order lowers it. All this is at 0 K, for perfectly ordered crystals, without zero-point energy, spin–orbit coupling, a Hubbard U or long-range dispersion forces. VASP gives the energies, forces and stresses, and our own optimiser moves the atoms and the cell, with the stress corrected for the finite cutoff.", "caveats": ["Spin–orbit coupling, which is left out, may narrow or close this gap. In our tests on 202 insulators with thallium, pooled over methods from PBE and r²SCAN to hybrids and G₀W₀, it took 0.15 eV off the gap in the median, and up to 1.0."]}, "values": {"volume_Å3_per_atom": 28.95, "density_g_per_cm3": 8.13, "formation_energy_eV_per_atom": -0.29, "band_gap_eV": 0.3, "least_direct_gap_eV": 0.89, "magnetic_order": "none"}, "structure": {"cell": {"a": 8.106, "c": 7.049}, "sites": [["Tl", "4a", 0, 0, 0.25], ["Tl", "4b", 0, 0.5, 0.25], ["Se", "8h", 0.1776, 0.6776, 0]], "relaxed_in": "SCAN", "starting_structure": "a measured one from the Crystallography Open Database", "before_relaxation": {"space_group": "I4/mcm", "cell": {"a": 8.02, "c": 6.971}, "sites": [["Tl", "4a", 0, 0, 0.25], ["Tl", "4b", 0, 0.5, 0.25], ["Se", "8h", 0.1784, 0.6784, 0]]}}, "measured": ["Measured at an unlisted temperature: a = 8.020 Å and c = 6.971 Å (Bradtmöller et al., Zeitschrift für anorganische und allgemeine Chemie 620, 1073, 1994; COD 1523293). The relaxed volume is 3.3% larger. In the measured cell, the relaxed fractional coordinates put every atom within 0.01 Å of its measured place."], "notes_on_the_results": {"notes": ["Relaxed TlSe: space group I4/mcm, 8 atoms in the primitive cell, 28.95 Å³ per atom, 8.13 g/cm³", "Neighbours: Tl1 has 8 Se at 3.47 Å and 2 Tl at 3.52 Å. Tl2 has 4 Se at 2.69 Å [TlSe₄ tetrahedron, angles 98 to 115°]. Se has 6 Tl (2 at 2.69 and 4 at 3.47 Å, the nearest two 82° apart).", "Formation energy: −0.290 eV per atom, from hcp Tl (space group P6_3/mmc) and trigonal Se (space group P3_121).", "Magnetism: no moments survive from a start with parallel spins.", "Band gap (SCAN): 0.30 eV, indirect, from the zone-boundary point k = (1, 0, 0) to a point near k = (0.5, 0.5, 0.26). The least direct gap is 0.89 eV, at a point near k = (0, 0, 0.86). Spin–orbit coupling, which is left out, may narrow or close this gap. In our tests on 202 insulators with thallium, pooled over methods from PBE and r²SCAN to hybrids and G₀W₀, it took 0.15 eV off the gap in the median, and up to 1.0. Here k is in the reciprocal axes of the conventional cell."]}, "run_times": {"this_calculation": ["VASP, SCAN single point (8 atoms, 3×3×3 k-mesh, spin-polarised, light settings): 95 s on 4 vCPUs (Intel Xeon).", "The learned potential PET-OMat, finite-difference Hessian to precondition DFT's relaxation, 2 runs (8 atoms): 11 to 14 s each on 4 vCPUs.", "VASP, SCAN relaxation (8 atoms, 3×3×3 k-mesh, 3 steps): 2.9 min on 4 vCPUs (Intel Xeon).", "VASP, SCAN relaxation (8 atoms, 5×5×5 k-mesh, 3 steps): 3.4 min on 16 vCPUs (Intel Xeon).", "VASP, SCAN single point with band energies (8 atoms, 5×5×5 k-mesh, bands at 134 k-points): 13 min on 4 vCPUs (Intel Xeon).", "Together these used 2.1 vCPU-hours."]}}